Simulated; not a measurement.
{"formula": "NaPtF5", "space_group": "C2/c", "property": "effective masses", "method": {"name": "r²SCAN without spin–orbit coupling or phonons, as the bare bands' conductivity masses, averaged over each edge's carriers at 300 K", "program": "The DFT code and BoltzTraP2 26.3.1"}, "notes": ["A carrier's mass is the harmonic mean over directions.", "The distance to the next band is the least at one k-point, among the states within 0.1 eV of the edge.", "A density-of-states mass gives the effective density of states at 300 K, and can lie under the conductivity mass where a band isn't parabolic.", "Spin–orbit coupling on its heavy atoms can change the masses markedly.", "Values are capped at 50 mₑ. A heavier mass is only rough, and the interpolation's noise can make it far too light.", "Coordinates of k are in the reciprocal axes of the conventional cell."], "caution": "Some of these results are doubtful; see the notes after them.", "structure": {"cell": {"a": 8.796, "b": 6.696, "c": 7.392, "beta": 112.22}, "sites": [["Na", "4e", 0, 0.4769, 0.25], ["Pt", "4a", 0, 0, 0], ["F", "4e", 0, 0.1018, 0.25], ["F", "8f", 0.0429, 0.2799, 0.974], ["F", "8f", 0.2301, 0.0617, 0.6277]], "relaxed_in": "r²SCAN", "starting_structure": "a calculated one from the Alexandria database"}, "values": {"electron_mass_mₑ": 1.6, "electron_masses_by_direction_mₑ": {"along c": 0.53, "normal to the bc plane": "over 50", "along b": "over 50"}, "electron_density_of_states_mass_mₑ": 6.6, "effective_density_of_conduction_states_at_300_K_per_cm3": 4.3e+20, "conduction_bottom_at": "zone-boundary point k = (1, 0, 0)", "distance_to_the_next_conduction_band_eV": 1.99, "hole_mass_mₑ": 9.0, "hole_masses_by_direction_mₑ": {"at 3° from the normal to the bc plane": 5.5, "along b": 9.2, "at 3° from c": 25}, "hole_density_of_states_mass_mₑ": 7.7, "effective_density_of_valence_states_at_300_K_per_cm3": 5.4e+20, "valence_top_at": "zone-boundary point k = (1, 0, 0)", "distance_to_the_next_valence_band_eV": 0.0}, "ground_state": {"method": "r²SCAN", "program": "dft", "energy_above_hull_meV_per_atom": 39, "magnetic_order": "none"}, "notes_on_the_results": {"notes": ["Electrons, whose edge lies at the zone-boundary point k = (1, 0, 0): 0.53 mₑ along c, 57 normal to the bc plane and 88 along b, with a harmonic mean of 1.58. Their density-of-states mass, with all bands and valleys, is 6.60 mₑ. At the edge's own wavevector, the next band lies 2.16 eV higher. Among the states within 0.1 eV of the edge, that vertical distance falls to about 1.99 eV.", "The gap of these bands, 0.88 eV, is well under HSE06's with spin–orbit coupling, 2.56, so their edges may be other states than the real ones, or have other shapes.", "The remaining notes are on the crystal's structure and ground state.", "In our tests on compounds of Rh, Ir, Pd, Pt or Au with oxygen or a halogen, so narrow a gap in r²SCAN was typically 45 to 65% narrower than HSE06's, which may itself be too wide."], "on_the_method": {"known_error": "We have no test on bands as narrow as its holes', whose masses depend strongly on the functional, and whose real carriers often hop as small polarons."}}, "run_times": {"this_property": ["r²SCAN single point with band energies, 5 runs (14 atoms, 147 k-points): from 11 s (bands at 72 k-points) to 19 s (bands at 320 k-points) on 16 vCPUs (Intel Xeon), summing to 74 s.", "BoltzTraP2, band interpolation and Boltzmann transport (14 atoms, 4 bands, 597 irreducible k-points): 8 s on 4 vCPUs (AMD EPYC).", "Together these used 20 vCPU-minutes."]}}